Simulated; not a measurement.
{"formula": "C6H8BaO10S2", "space_group": "P-1", "property": "spin–orbit splittings at the band edges", "method": {"name": "r²SCAN with spin–orbit coupling", "program": "dft", "known_error": "In our tests on 11 semiconductors with no atom heavier than tellurium, r²SCAN's split-off energies were typically 5% under the measured ones (in Carrier and Wei, arXiv:cond-mat/0403409), while its gaps are usually too narrow, and its spin splittings have had only one test against measurement (Sakano et al., arXiv:1205.3005)."}, "notes": ["The bands, and so the gap, were made self-consistent with spin–orbit coupling, with no atom moved.", "The crystal has an inversion, which with time reversal keeps every level twofold, so no band's spins are split.", "Coordinates of k are in the reciprocal axes of the conventional cell.", "The remaining notes are on the crystal's structure and ground state.", "The gap in r²SCAN+rVV10 is typically 20 to 30% too narrow, by our tests."], "caution": "The crystal's structure or ground state is in some doubt; see the notes after the results.", "values": {"r²SCAN_gap_without_the_coupling_eV": 3.56, "r²SCAN_gap_with_the_coupling_eV": 3.56, "valence_top_at": "zone-boundary point k = (0.5, 0, 0.5)", "conduction_bottom_at": "zone-boundary point k = (0, 0, 0.5)", "valence_spin_splitting_meV": 0, "valence_spin_splitting_coefficient_α_eV_Å": 0, "conduction_spin_splitting_meV": 0, "conduction_spin_splitting_coefficient_α_eV_Å": 0}, "structure": {"cell": {"a": 7.097, "b": 8.781, "c": 9.233, "alpha": 84.04, "beta": 87.76, "gamma": 85.09}, "sites": [["Ba", "2i", 0.2132, 0.2927, 0.0671], ["H", "2i", 0.1195, 0.0481, 0.4461], ["H", "2i", 0.0401, 0.9116, 0.1477], ["H", "2i", 0.1693, 0.0404, 0.8344], ["H", "2i", 0.1565, 0.2735, 0.4271], ["H", "2i", 0.1738, 0.4091, 0.6322], ["H", "2i", 0.2206, 0.0898, 0.5817], ["H", "2i", 0.348, 0.6686, 0.1085], ["H", "2i", 0.3967, 0.8512, 0.5532], ["C", "2i", 0.2251, 0.5005, 0.5567], ["C", "2i", 0.2339, 0.4859, 0.4082], ["C", "2i", 0.2786, 0.634, 0.607], ["C", "2i", 0.2891, 0.608, 0.3091], ["C", "2i", 0.3477, 0.7506, 0.5124], ["C", "2i", 0.3515, 0.7371, 0.3635], ["O", "2i", 0.0836, 0.1225, 0.8675], ["O", "2i", 0.1151, 0.1219, 0.5177], ["O", "2i", 0.124, 0.8061, 0.7986], ["O", "2i", 0.1471, 0.5317, 0.8617], ["O", "2i", 0.1878, 0.3602, 0.3509], ["O", "2i", 0.2588, 0.9978, 0.2143], ["O", "2i", 0.2774, 0.5905, 0.1661], ["O", "2i", 0.4309, 0.6701, 0.8534], ["O", "2i", 0.4284, 0.0392, 0.6851], ["O", "2i", 0.5026, 0.1788, 0.8887], ["S", "2i", 0.2456, 0.6632, 0.7929], ["S", "2i", 0.4272, 0.8907, 0.2432]], "relaxed_in": "r²SCAN+rVV10", "starting_structure": "a measured one from the Crystallography Open Database"}, "ground_state": {"method": "r²SCAN+rVV10", "program": "dft", "energy_above_hull_meV_per_atom": 148, "magnetic_order": "none"}, "notes_on_the_results": {"notes": ["Without the coupling, neither edge is a threefold level that lies clear of the other bands, so no split-off energy is given.", "The remaining notes are on the crystal's structure and ground state.", "The crystal's relaxation moved far from the starting structure."]}, "run_times": {"this_property": ["r²SCAN single point, 2 runs (54 atoms): 11 s (24 k-points) and 21 s (72 k-points) on 16 vCPUs (AMD EPYC).", "r²SCAN single point with band energies, 2 runs (54 atoms, 24 k-points): 15 s (bands at 14 k-points) and 22 s (bands at 54 k-points) on 16 vCPUs (AMD EPYC).", "r²SCAN+SOC single point with band energies (54 atoms, 24 k-points, with a search for the band edges over many further k-points): 39 s on 16 vCPUs (AMD EPYC).", "Together these used 29 vCPU-minutes."]}}